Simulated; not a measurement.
{"formula": "Cs2Cu2Si8O19", "space_group": "P2_1/m", "property": "Bader charges", "method": {"name": "r²SCAN+U (U = 3 eV on Cu), with Bader's analysis of the density", "program": "our DFT code", "known_error": "In our tests on over 100 crystals, our DFT code's and VASP's mean charges of an element differed by 0.01 e in the median, and by about 0.3 e at most, in perchlorates, where our DFT code's match a calculation with all the electrons."}, "notes": ["Sites are numbered by element in the order of the structure's list, and are given only where an element's atoms differ by 0.05 e or more.", "A Bader charge is not an oxidation state: in a salt it's usually smaller, and in an alloy it also counts how the atoms share the space.", "Our own script averages the atoms' charges, and gives any maximum of the density on a bond between two like atoms of a non-metal or metalloid to those atoms.", "The remaining notes are on the crystal's structure and ground state.", "In our tests on ten oxides and oxychlorides of divalent Cu, the gap in r²SCAN with a U missed measured ones by 0.4 eV on average, and was from 1.0 too narrow to 0.4 too wide.", "r²SCAN+U can choose the wrong magnetic order, or give one to a crystal that really has none."], "values": {"mean_charges_e": {"Cs": 0.91, "Cu": 1.25, "Si": 3.34, "O": -1.64}, "charges_of_unlike_sites_e": {"O1": -1.69, "O2": -1.69, "O3": -1.69, "O4": -1.69, "O5": -1.7, "O6": -1.69, "O7": -1.69, "O8": -1.54, "O9": -1.53, "O10": -1.69, "O11": -1.69, "O12": -1.49}, "mean_basin_volumes_Å3": {"Cs": 37.1, "Cu": 14.6, "Si": 2.8, "O": 18.1}}, "structure": {"cell": {"a": 9.962, "b": 8.529, "c": 11.729, "beta": 94.85}, "sites": [["Cs", "2e", 0.0086, 0.25, 0.5465], ["Cs", "2e", 0.4029, 0.25, 0.021], ["Cu", "4f", 0.3498, 0.0067, 0.5156], ["Si", "4f", 0.0568, 0.0656, 0.8853], ["Si", "4f", 0.1707, 0.07, 0.2805], ["Si", "4f", 0.2972, 0.5645, 0.7676], ["Si", "4f", 0.4361, 0.5672, 0.2636], ["O", "2a", 0, 0, 0], ["O", "2e", 0.0909, 0.25, 0.9021], ["O", "2e", 0.1251, 0.25, 0.2504], ["O", "2e", 0.6005, 0.25, 0.7599], ["O", "2e", 0.669, 0.25, 0.2186], ["O", "4f", 0.0512, 0.5428, 0.223], ["O", "4f", 0.1968, 0.5213, 0.8663], ["O", "4f", 0.1937, 0.0321, 0.4128], ["O", "4f", 0.2437, 0.5087, 0.6434], ["O", "4f", 0.3063, 0.0357, 0.2135], ["O", "4f", 0.4407, 0.0219, 0.8136], ["O", "4f", 0.475, 0.5268, 0.3961]], "relaxed_in": "r²SCAN+U (U = 3 eV on Cu)", "starting_structure": "a calculated one from the Materials Project"}, "ground_state": {"method": "r²SCAN+U", "program": "our DFT code", "energy_above_hull_meV_per_atom": 0, "magnetic_order": "antiferromagnetic"}, "notes_on_the_results": {"notes": ["The basins leave out 5% of the cell, where the density is under 0.001 electrons per bohr³."]}, "run_times": {"this_property": ["Our DFT code, r²SCAN+U single point with Bader charges (62 atoms, 48 k-points, spin-polarised): 5.3 min on 16 vCPUs (AMD EPYC)."]}}